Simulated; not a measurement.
{"formula": "NaU3O5S3", "space_group": "P-62m", "property": "Bader charges", "method": {"name": "r²SCAN, with Bader's analysis of the density", "program": "our DFT code", "known_error": "In our tests on over 100 crystals, our DFT code's and VASP's mean charges of an element differed by 0.01 e in the median, and by about 0.3 e at most, in perchlorates, where our DFT code's match a calculation with all the electrons."}, "notes": ["Sites are numbered by element in the order of the structure's list, and are given only where an element's atoms differ by 0.05 e or more.", "A Bader charge is not an oxidation state: in a salt it's usually smaller, and in an alloy it also counts how the atoms share the space.", "Our own script averages the atoms' charges, and gives any maximum of the density on a bond between two like atoms of a non-metal or metalloid to those atoms.", "The values leave out spin–orbit coupling.", "The remaining notes are on the crystal's structure and ground state.", "A partly filled 5f shell has several states in r²SCAN, and a calculation can end in one that is up to 0.1 eV per atom above the lowest, with another gap and another ranking of the magnetic orders.", "The ground state's moments on uranium are the spins alone, without the orbital moments that spin–orbit coupling brings. The real moments on uranium, and their order, may be quite different, or they may vanish.", "r²SCAN puts the filled 5f levels of uranium too high and the empty ones too low, so the real gap may be much wider than r²SCAN's, as it was by 1.5 to 2 eV in our tests of three dioxides.", "The ground state's two gaps alone don't show whether spin–orbit coupling has inverted the bands.", "With spin–orbit coupling a gap in r²SCAN is usually too narrow, unless the bands are inverted, so it needn't be nearer the real one than the gap without.", "r²SCAN can choose the wrong magnetic order, or give one to a crystal that really has none."], "structure": {"cell": {"a": 7.667, "c": 4.15}, "sites": [["Na", "1a", 0, 0, 0], ["U", "3g", 0.4234, 0, 0.5], ["O", "2d", "1/3", "2/3", 0.5], ["O", "3f", 0.4122, 0, 0], ["S", "3g", 0.7619, 0, 0.5]], "relaxed_in": "r²SCAN", "starting_structure": "a calculated one, made by putting other elements into a structure from the Materials Project or the Crystallography Open Database and relaxing it with the learned potential PET-OMat"}, "values": {"mean_charges_e": {"Na": 0.86, "U": 2.65, "O": -1.13, "S": -1.04}, "charges_of_unlike_sites_e": {"O1": -1.18, "O2": -1.11}, "mean_basin_volumes_Å3": {"Na": 8.4, "U": 16.1, "O": 15.4, "S": 25.8}}, "ground_state": {"method": "r²SCAN", "program": "our DFT code", "energy_above_hull_meV_per_atom": 11, "magnetic_order": "antiferromagnetic"}, "run_times": {"this_property": ["Our DFT code, r²SCAN single point with Bader charges (24 atoms, 5×5×5 k-mesh, spin-polarised): 99 s on 16 vCPUs (Intel Xeon)."]}}